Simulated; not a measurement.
{"formula": "C12H20N2O6", "space_group": "P-1", "property": "electric field gradients and quadrupole couplings", "method": {"name": "r²SCAN+rVV10", "program": "dft", "known_error": "In our tests on 74 crystals, 83 quadrupole couplings of various elements lay typically 10% from the measured ones, and within 25% four times in five, though small ones can be far off."}, "notes": ["The gradients are for atoms at rest. Vzz is the tensor's principal value of largest size. A coupling is the size of eQVzz/h, for the isotope's tabulated quadrupole moment Q (Stone, IAEA, INDC(NDS)-0833, 2021). A site's number counts its element's sites in the structure's order.", "Our tests had no ²H, and no ¹⁴N in a molecule. Where water or a CH₃, NH₃ or NH₄ group turns, a measured coupling is an average, and can be far smaller.", "The remaining notes are on the crystal's structure and ground state.", "In a crystal of molecules, the gap in r²SCAN+rVV10 was typically 35 to 45% narrower than by G₀W₀ in our tests."], "caution": "Some of these results are doubtful; see the notes after them.", "structure": {"cell": {"a": 5.677, "b": 6.339, "c": 9.747, "alpha": 77.91, "beta": 79.32, "gamma": 70.65}, "sites": [["C", "2i", 0.0186, 0.3382, 0.2438], ["C", "2i", 0.0377, 0.8243, 0.8333], ["C", "2i", 0.1545, 0.1554, 0.0318], ["C", "2i", 0.2276, 0.411, 0.1483], ["C", "2i", 0.4168, 0.924, 0.5129], ["C", "2i", 0.4197, 0.8283, 0.3835], ["H", "2i", 0.0193, 0.9899, 0.7689], ["H", "2i", 0.067, 0.196, 0.9352], ["H", "2i", 0.0772, 0.2627, 0.3483], ["H", "2i", 0.1413, 0.5107, 0.7406], ["H", "2i", 0.2296, 0.7587, 0.8598], ["H", "2i", 0.222, 0.0154, 0.5485], ["H", "2i", 0.2885, -0.0143, 0.0345], ["H", "2i", 0.2833, 0.6382, 0.3152], ["H", "2i", 0.421, 0.3501, 0.9534], ["H", "2i", 0.473, 0.7822, 0.5984], ["O", "2i", 0.2696, 0.6988, 0.4057], ["O", "2i", 0.3308, 0.5444, 0.1721], ["O", "2i", 0.4563, 0.134, 0.7297], ["N", "2i", 0.2853, 0.3172, 0.0323]], "relaxed_in": "r²SCAN+rVV10", "starting_structure": "a measured one from the Crystallography Open Database"}, "values": {"sites": {"C1": {"Vzz_1e21_V_per_m2": 0.81, "asymmetry": 0.59}, "C2": {"Vzz_1e21_V_per_m2": 1.25, "asymmetry": 0.77}, "C3": {"Vzz_1e21_V_per_m2": 3.26, "asymmetry": 0.25}, "C4": {"Vzz_1e21_V_per_m2": 3.82, "asymmetry": 0.45}, "C5": {"Vzz_1e21_V_per_m2": 0.69, "asymmetry": 0.52}, "C6": {"Vzz_1e21_V_per_m2": 3.88, "asymmetry": 0.83}, "H1": {"Vzz_1e21_V_per_m2": 2.81, "asymmetry": 0.04, "isotope": "2H", "quadrupole_coupling_size_MHz": 0.194, "highest_NQR_line_MHz": 0.148}, "H2": {"Vzz_1e21_V_per_m2": 2.74, "asymmetry": 0.07, "isotope": "2H", "quadrupole_coupling_size_MHz": 0.189, "highest_NQR_line_MHz": 0.145}, "H3": {"Vzz_1e21_V_per_m2": 2.8, "asymmetry": 0.04, "isotope": "2H", "quadrupole_coupling_size_MHz": 0.193, "highest_NQR_line_MHz": 0.147}, "H4": {"Vzz_1e21_V_per_m2": 2.67, "asymmetry": 0.02, "isotope": "2H", "quadrupole_coupling_size_MHz": 0.184, "highest_NQR_line_MHz": 0.139}, "H5": {"Vzz_1e21_V_per_m2": 2.79, "asymmetry": 0.03, "isotope": "2H", "quadrupole_coupling_size_MHz": 0.193, "highest_NQR_line_MHz": 0.146}, "H6": {"Vzz_1e21_V_per_m2": 2.71, "asymmetry": 0.03, "isotope": "2H", "quadrupole_coupling_size_MHz": 0.187, "highest_NQR_line_MHz": 0.142}, "H7": {"Vzz_1e21_V_per_m2": 2.75, "asymmetry": 0.07, "isotope": "2H", "quadrupole_coupling_size_MHz": 0.19, "highest_NQR_line_MHz": 0.146}, "H8": {"Vzz_1e21_V_per_m2": 2.26, "asymmetry": 0.15, "isotope": "2H", "quadrupole_coupling_size_MHz": 0.156, "highest_NQR_line_MHz": 0.123}, "H9": {"Vzz_1e21_V_per_m2": 2.97, "asymmetry": 0.14, "isotope": "2H", "quadrupole_coupling_size_MHz": 0.205, "highest_NQR_line_MHz": 0.161}, "H10": {"Vzz_1e21_V_per_m2": 2.71, "asymmetry": 0.04, "isotope": "2H", "quadrupole_coupling_size_MHz": 0.188, "highest_NQR_line_MHz": 0.143}, "O1": {"Vzz_1e21_V_per_m2": 12.3, "asymmetry": 0.23, "isotope": "17O", "quadrupole_coupling_size_MHz": 7.61, "highest_NQR_line_MHz": 2.26}, "O2": {"Vzz_1e21_V_per_m2": -11.5, "asymmetry": 0.89, "isotope": "17O", "quadrupole_coupling_size_MHz": 7.14, "highest_NQR_line_MHz": 1.92}, "O3": {"Vzz_1e21_V_per_m2": -15.2, "asymmetry": 0.01, "isotope": "17O", "quadrupole_coupling_size_MHz": 9.44, "highest_NQR_line_MHz": 2.83}, "N": {"Vzz_1e21_V_per_m2": -6.08, "asymmetry": 0.31, "Vzz_axis": "at 88° to the line to its nearest atom, an H", "isotope": "14N", "quadrupole_coupling_size_MHz": 3.01, "highest_NQR_line_MHz": 2.49}}}, "ground_state": {"method": "r²SCAN+rVV10", "program": "dft", "energy_above_hull_meV_per_atom": 111, "magnetic_order": "none"}, "notes_on_the_results": {"notes": ["By Löwdin's projections, N's p orbital along the axis of Vzz holds 1.56 electrons, and the two across it 1.24 each on average. These counts move charge from anions to cations, so they compare only between sites with like neighbours, and to about 0.03 electron. In our tests such counts followed large changes of a gradient, but not always those of about 10%.", "Where the asymmetry is near 1, Vzz's sign and axis say little.", "The remaining notes are on the crystal's structure and ground state.", "Its volume ends 7% smaller than in the measured structure from which it began. The calculation leaves out thermal and zero-point expansion."]}, "run_times": {"this_property": ["r²SCAN+rVV10 single point with electric field gradients (40 atoms, 126 k-points): 12 s on 16 vCPUs (AMD EPYC).", "r²SCAN+rVV10 single point (40 atoms, 126 k-points): 20 s on 16 vCPUs (AMD EPYC).", "Together these used 8.5 vCPU-minutes."]}}